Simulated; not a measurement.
{"formula": "Sr4GaRuO8", "space_group": "Cmmm", "property": "lattice thermal conductivity", "of": {"temperature_K": 300}, "method": {"name": "the phonons' Boltzmann equation with three-phonon, four-phonon and isotope scattering but none by spins, and wave-like tunnelling between branches, on forces from r²SCAN", "program": "The DFT code, phono3py 4.13 and FourPhonon 1.3, with our own scripts for the force constants", "known_error": "In our test of r²SCAN near 300 K on 44 crystals that are bonded in three dimensions, it lay typically 13% above single crystals' measured values and 50% above polycrystals', and one in ten was off by a factor of 2. None of those was a metal or a magnet, or held hydrogen."}, "notes": ["The crystal is taken as perfectly ordered, and any mixing of its elements on one kind of site, as in a solid solution, would usually lower the conductivity, and greatly if their masses differ widely.", "The conductivity is a mean over directions, for the perfect lattice as it is at 0 K, whether or not that survives to this temperature.", "The force constants were fitted to the forces in 50 randomly displaced supercells, with Born charges found by perturbation theory with PBEsol+U, on the crystal as relaxed in that, with a U of 3.5 eV on Ru.", "The strongest bonds set the cubic forces' share, which says little of a loosely held atom.", "The carriers' medians are weighted by the heat that each mode carries, and that of the free path needn't be the product of the other two. These medians follow whichever modes still carry the heat, so more scattering can raise them.", "Branches are counted from the lowest at each wavevector.", "The phonons' mesh has 486 wavevectors, and a listed mode's share of the heat is that of all its equivalent wavevectors together. The modes nearest Γ also stand for the longer waves that the mesh misses, so their shares, and those of the lowest frequencies, depend on the mesh.", "Tunnelling between branches is in the conductivity, and is left out of the shares of the heat and of the medians.", "An element's sites are numbered in the order in which the structure lists them.", "The heat capacity and the diffusivity too are the vibrations' alone.", "Wavevectors q are in the reciprocal axes of the conventional cell. After ≡ comes the shortest equivalent one.", "The remaining notes are on the crystal's structure and ground state.", "r²SCAN can choose the wrong magnetic order, or give one to a crystal that really has none."], "caution": "The crystal's structure or ground state is in some doubt; see the notes after the results.", "values": {"conductivity_W_per_m_K": 4.7, "conductivity_by_axis_W_per_m_K": {"a": 4.8, "b": 4.3, "c": 4.8}, "isotopically_pure_conductivity_W_per_m_K": 4.7, "conductivity_in_100_nm_grains_W_per_m_K": 3.5, "conductivity_by_axis_within_one_100_nm_grain_W_per_m_K": {"a": 3.7, "b": 3.1, "c": 3.6}, "frequency_below_which_heat_is_carried_in_100_nm_grains_cm-1": {"50%": 83, "90%": 311}, "percent_of_heat_by_the_lowest_three_branches_in_100_nm_grains": 57, "lattice_thermal_diffusivity_mm2_per_s": 1.9, "isochoric_heat_capacity_MJ_per_m3_K": 2.51, "heat_carriers": {"median_free_path_nm": 27, "median_speed_km_per_s": 3.2, "median_lifetime_ps": 8.3, "percent_of_heat_capacity_that_carries_half_the_heat": 0.8}, "frequency_below_which_heat_is_carried_cm-1": {"50%": 70, "90%": 239}, "percent_of_heat_by_frequency_cm-1": {"0 to 50": 31, "50 to 100": 37, "100 to 150": 10, "150 to 200": 7, "200 to 250": 4, "250 to 300": 2, "300 to 350": 2, "350 to 400": 1, "over 400": 5}, "percent_of_heat_by_branch": {"1": 22, "2": 25, "3": 21, "4": 2, "5": 1, "6": 0, "7 to 42": 29}, "modes_that_carry_the_most_heat": [{"branch": 3, "at": "q = (0, 0, 1/9)", "equivalent_wavevectors": 2, "frequency_cm-1": 41, "speed_km_per_s": 5.9, "lifetime_ps": 27, "percent_of_heat": 3.2}, {"branch": 3, "at": "q = (1/9, 0, 0)", "equivalent_wavevectors": 2, "frequency_cm-1": 41, "speed_km_per_s": 5.9, "lifetime_ps": 27, "percent_of_heat": 3.1}, {"branch": 3, "at": "q = (0, 1/3, 0)", "equivalent_wavevectors": 2, "frequency_cm-1": 59, "speed_km_per_s": 6.4, "lifetime_ps": 14, "percent_of_heat": 2.8}, {"branch": 3, "at": "q = (1/9, 1/3, 0)", "equivalent_wavevectors": 4, "frequency_cm-1": 70, "speed_km_per_s": 6.0, "lifetime_ps": 10, "percent_of_heat": 2.7}, {"branch": 3, "at": "q = (0, 1/3, 1/9)", "equivalent_wavevectors": 4, "frequency_cm-1": 70, "speed_km_per_s": 6.0, "lifetime_ps": 9.0, "percent_of_heat": 2.3}, {"branch": 3, "at": "q = (1/9, 0, 1/9)", "equivalent_wavevectors": 4, "frequency_cm-1": 58, "speed_km_per_s": 5.8, "lifetime_ps": 10, "percent_of_heat": 2.1}, {"branch": 1, "at": "q = (0, 1/3, 0)", "equivalent_wavevectors": 2, "frequency_cm-1": 30, "speed_km_per_s": 3.2, "lifetime_ps": 41, "percent_of_heat": 2.1}, {"branch": 3, "at": "q = (1/9, 1/3, 1/9)", "equivalent_wavevectors": 8, "frequency_cm-1": 80, "speed_km_per_s": 5.8, "lifetime_ps": 4.8, "percent_of_heat": 2.0}], "heat_capacity_weighted_anharmonic_linewidth_percent_of_frequency": 2.7, "cubic_forces_at_classical_thermal_displacements_percent_of_harmonic": 15, "four_phonon_percent_of_heat_carrying_phonons_scattering": 13, "tunnelling_percent_of_conductivity": 10}, "structure": {"cell": {"a": 5.528, "b": 12.47, "c": 5.527}, "sites": [["Sr", "4i", 0, 0.3541, 0], ["Sr", "4j", 0, 0.1432, 0.5], ["Ga", "2a", 0, 0, 0], ["Ru", "2c", 0.5, 0, 0.5], ["O", "4i", 0, 0.1575, 0], ["O", "4j", 0, 0.3404, 0.5], ["O", "8o", 0.2532, 0, 0.254]], "relaxed_in": "r²SCAN", "starting_structure": "a guess, made by putting other elements into another crystal's structure, and relaxing or resizing it with learned potentials"}, "ground_state": {"method": "r²SCAN", "program": "dft", "energy_above_hull_meV_per_atom": 0, "magnetic_order": "antiferromagnetic"}, "notes_on_the_results": {"notes": ["The forces are those of the antiferromagnetic state that was calculated, at 0 K. Its spins then have less symmetry than the crystal, so the fit averages the force constants over their domains, and misses the harmonic forces by 1.1%. Heat that the spins carry is left out, and so is their scattering of phonons. That scattering would lower the lattice's part, above all where the spins are disordered. In our test at 300 K, MnF₂, MnO and MnTe, and NiO and Fe₂O₃ with a U, came out at 0.7 to 1.4 times their measured conductivities, but Cr₂O₃ at 3.4 times.", "The conductivity would be 17% higher without four-phonon scattering, and 1% lower in the relaxation-time approximation.", "Our own correction for the longest sound waves, which phono3py's mesh samples poorly, gives 14% of the conductivity.", "The grains' walls are taken to scatter every phonon. The conductivity in grains includes 0.45 W/(m K) of tunnelling, which was calculated again with the walls' scattering added to the modes' widths. The values by axis within one grain include tunnelling.", "Tunnelling isn't calculated again for the mean values without four-phonon scattering and with one isotope of each element, but is held at 0.45 W/(m K).", "By the fitted force constants, the lowest optical mode at Γ is 83 cm⁻¹, moving the atoms mostly along c, with 53% of its kinetic energy on O (19% on O3 and 18% on O1) and 47% on Sr (42% on Sr2); and the lowest mode of the waves that double the cell, at the zone-boundary point q = (1, 0, 0) ≡ (0, 1, 0), is 70 cm⁻¹, moving the atoms mostly along a, with 51% of its kinetic energy on Sr (28% on Sr2 and 23% on Sr1), 19% on Ru, 17% on O (12% on O3) and 13% on Ga. A mode can be low because its atoms are heavy, so these shares needn't show which atom is held most loosely.", "A separate calculation of its harmonic spectrum, by frozen waves, found no imaginary mode at its own wavevectors.", "The remaining notes are on the crystal's structure and ground state.", "Without a U, the gap in r²SCAN of a compound with moments on an open d shell can be several times too narrow.", "The ground state leaves out spin–orbit coupling, which is strong on Ru, and can change or remove the moments, and with them the order and any gap."]}, "run_times": {"this_property": ["Drawing of randomly displaced supercells: 2 s on 4 vCPUs (AMD EPYC).", "r²SCAN single point, 54 runs (spin-polarised): from 22 s (84 atoms, 6 k-points) to 2.8 min (140 atoms, 12 k-points) on 16 vCPUs, summing to 58 min.", "PBEsol+U single point (28 atoms, 24 k-points, spin-polarised): 18 s on 4 vCPUs (AMD EPYC).", "PBEsol+U single point (28 atoms, 120 k-points, spin-polarised): 16 s on 16 vCPUs (AMD EPYC).", "PBEsol+U relaxation (28 atoms, 24 k-points, spin-polarised, 5 steps): 12 s on 16 vCPUs (AMD EPYC).", "PBEsol+U single point with band energies, 3 runs (28 atoms, 120 k-points, spin-polarised): from 23 s (bands at 15 k-points) to 37 s (bands at 63 k-points) on 16 vCPUs (AMD EPYC), summing to 87 s.", "PBEsol+U DFPT permittivity and Born charges with their ground state (28 atoms, 36 k-points, further k-points of its own for the field's response, spin-polarised): 74 s on 16 vCPUs (AMD EPYC).", "phono3py and FourPhonon, phonon Boltzmann transport with three-phonon scattering and randomly sampled four-phonon processes, after a fit of force constants to given forces (14 atoms, 486 three-phonon q-points): 4.8 min on 16 vCPUs (AMD EPYC).", "Together these used 18 vCPU-hours."]}}